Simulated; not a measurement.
{"formula": "CaCdCoF6", "space_group": "P-31c", "property": "relaxed structure and formation energy", "method": {"name": "r²SCAN+U (U = 2.3 eV on Co)", "program": "dft", "known_error": "On oxides and halides with a U in our tests, it missed measured formation enthalpies by 0.03 eV per atom and volumes by 1% on average. Its competing phases and elements may have used any of our builds. Put on one zero, their energies agreed within 0.13 meV per atom in nine of ten, but about one magnetic run in fifty ended in another state."}, "notes": ["A learned potential took the relaxation's first steps, and DFT finished it. No distortion of lower symmetry was looked for, except any that an order of spins or orbitals brings, so the crystal may be unstable against one.", "The hull is built from a list of measured and predicted phases of these elements, in the same method. Most of those were relaxed by a learned potential and then loosely by DFT, which in a few left the potential's cell as it was.", "The energies of the metals with a U, and of O₂, F₂ and Cl₂, each have a shift that is fitted to measured formation enthalpies.", "In our tests on fluorides of Cr and Co, the method favoured the metal's higher valence by about 0.2 eV per metal atom, which bears on the energy above the hull.", "The formation energy is relative to fcc Ca, hcp Cd, Co's fitted energy and F₂'s fitted energy.", "Our list of phases has no other structure of this formula, so none was compared.", "In our tests on five chlorides and bromides, the gap in r²SCAN with a U was up to 1.5 eV too narrow. We have tested no fluoride, whose gap may be several eV too narrow.", "r²SCAN+U can choose the wrong magnetic order, or give one to a crystal that really has none."], "caution": "Some of these results are doubtful; see the notes after them.", "structure": {"cell": {"a": 5.599, "c": 9.16}, "sites": [["Ca", "2c", "1/3", "2/3", 0.25], ["Cd", "2b", 0, 0, 0], ["Co", "2d", "2/3", "1/3", 0.25], ["F", "12i", 0.0274, 0.3528, 0.6312]], "relaxed_in": "r²SCAN+U (U = 2.3 eV on Co)", "before_relaxation": {"source": "a calculated one from the Alexandria database", "space_group": "P-31c", "cell": {"a": 5.65, "c": 9.401}, "sites": [["Ca", "2c", "1/3", "2/3", 0.25], ["Cd", "2b", 0, 0, 0], ["Co", "2d", "2/3", "1/3", 0.25], ["F", "12i", 0.0276, 0.3542, 0.632]]}}, "values": {"formation_energy_eV_per_atom": -2.973, "energy_above_hull_meV_per_atom": 71, "band_gap_eV": 3.5, "gap_is_direct": false, "least_direct_gap_eV": 3.52, "density_g_per_cm3": 4.35, "volume_Å3_per_atom": 13.82, "magnetic_order": "antiferromagnetic", "kind_of_order_is_decided_in_this_method": false, "net_moment_μB_per_formula_unit": 0.0, "dimensions_of_bonding": 3, "is_polar": false, "nearest_neighbours_Å": {"Co–F": 2.05, "Ca–F": 2.25, "Cd–F": 2.25}, "neighbours": {"Ca": "6 F at 2.25 Å [CaF₆ octahedron, angles 78 to 99°]", "Cd": "6 F at 2.25 Å [CdF₆ octahedron, angles 86 to 94°]", "Co": "6 F at 2.05 Å [CoF₆ octahedron, angles 84 to 94°]", "F": "1 Co at 2.05 Å, 1 Ca at 2.25 Å and 1 Cd at 2.25 Å"}, "shortest_distances_of_other_pairs_Å": {"Ca–Co": 3.23, "Ca–Cd": 3.96, "Cd–Co": 3.96}, "lowest_mixture_of_other_formulas": [{"formula": "CaF2", "space_group": "Fm-3m", "share_of_atoms": 0.333, "formation_energy_eV_per_atom": -4.259, "structure_is_from": "the Materials Project"}, {"formula": "CdF2", "space_group": "Fm-3m", "share_of_atoms": 0.333, "formation_energy_eV_per_atom": -2.509, "structure_is_from": "the Materials Project"}, {"formula": "CoF2", "space_group": "P4_2/mnm", "share_of_atoms": 0.333, "formation_energy_eV_per_atom": -2.363, "structure_is_from": "the Materials Project"}], "energy_above_that_mixture_meV_per_atom": 71}, "notes_on_the_results": {"notes": ["The lowest orders that were compared lie within 1 meV per magnetic atom of each other, so in this method the crystal would order only below about 10 K, if at all, unless other pairs of spins couple more strongly.", "Through its 6 F, Ca shares edges with 3 Co, and corners with 6 Cd. Through its 6 F, Cd shares corners with 6 Ca and 6 Co. Through its 6 F, Co shares edges with 3 Ca, and corners with 6 Cd.", "The magnetic order is undecided, since the lowest states are too close to rank with confidence.", "The gap depends on the order: in r²SCAN+U and on the same k-points, another state, with a net moment of 3.0 μB per formula unit, has a gap that is 0.08 eV narrower.", "Occupations of the d shells' natural orbitals, out of 1 for each spin, with U = 2.3 eV on Co: Co, majority 1.00 × 5 and minority 1.00 × 2, 0.09 × 2, 0.03.", "The electrons with a U may settle in several states, and this is the lowest that a search found in this cell.", "The band gap is indirect, from M to Γ. The least direct gap lies at Γ."]}, "run_times": {"relaxation_and_ground_state": ["The learned potential PET-OMat, first guess at the structure, which DFT may not use (18 atoms): 11 s on 4 vCPUs (Intel Xeon).", "r²SCAN+U single point, 9 runs (18 atoms): from 11 s (48 k-points, light settings) to 28 s (48 k-points, spin-polarised, light settings) on 4 vCPUs (Intel Xeon), summing to 3.1 min.", "r²SCAN+U single point, 6 runs (spin-polarised): from 7 s (36 atoms, 24 k-points, light settings) to 29 s (36 atoms, 32 k-points, light settings) on 16 vCPUs, summing to 1.8 min.", "r²SCAN+U search for the lowest filling of the orbitals, 2 runs (18 atoms, 12 k-points, spin-polarised, light settings): 24 s to 2.5 min each on 4 vCPUs (Intel Xeon).", "r²SCAN+U relaxation (18 atoms, 48 k-points, spin-polarised, 6 steps): 6 s on 16 vCPUs (AMD EPYC).", "r²SCAN+U single point with band energies, 2 runs (18 atoms, 196 k-points, spin-polarised): 34 s (bands at 15 k-points) and 44 s (bands at 52 k-points) on 16 vCPUs (Intel Xeon).", "Together these used 75 vCPU-minutes."]}}